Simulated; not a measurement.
{"material": "amorphous Al₃O₃N", "defect": "interstitial N", "method": "These results are calculated by density functional theory, in the hybrid HSE06 unless a key names another functional. The film is modelled by 6 periodic cells, with no surface, which were chosen from 12 for a low energy and a wide gap. First the learned potential PET-MAD-S 1.6 quenched them from the melt at about 60 K/ps, with springs to keep hot anions from pairing. r²SCAN then aged each by keeping whichever of over 100 local disturbances lowered it, and r²SCAN+rVV10 relaxed it to zero stress. Plain r²SCAN then relaxed its atoms once more. Each site is a random hollow of a cell. The film only relaxes about the defect, and isn't melted or annealed with it. The search can move the defect by a bond or more, and to another place at each charge. Our plane-wave PAW DFT code relaxed each charge at fixed volume and spin, first in r²SCAN (500 eV) from distorted starts and from the neighbouring charges' structures, and then in HSE06 (450 eV) from the best of those, at the k-point (¼, ¼, ¼), with Γ too for the band edges. Spin–orbit coupling and zero-point motion are left out. Charged cells have Kumagai and Oba's correction, and vertical levels that of Gake et al., both in our own code, with the film's dielectric constants from perturbation theory in r²SCAN, at Γ in one to three of its cells.", "known_error": "In our tests, mostly on vacancies, H and main-group guests in oxides and nitrides, a site's thermodynamic level in HSE06 moved by 0.05 eV in VASP at the same structures (root mean square), by 0.2 in a cell four times as large, and by 0.2 with 60% more starts, which moved a mean of six sites by 0.1. Most hardly moved, and a few by 1 eV or more. Those starts moved HSE06's vertical levels by 0.4 eV, and formation energies in both HSE06 and r²SCAN by 0.2, apart from two sites in Si₃N₄. Where we compared them, HSE06's gaps of such cells lay from about 1.5 eV under measured ones (SiO₂ and AlN) to about 1 over (Nb₂O₅), so whether a level near an edge is in a real film's gap isn't settled.", "check_against_measurements": "We found no measured level of an identified defect in an amorphous nitride. In HSE06, eleven vertical levels in amorphous oxides were 0.9 eV from measured absorption, photoemission and detrapping energies (root mean square), which misses our bar of 0.6, though an absorption also has the attraction that these leave out. The error in a change was 1.2 eV, against 2.1 for predicting none. HSE06's thermodynamic levels in two silicate glasses failed against redox potentials in melts: under 80% of pairs were in order, and changes were worse than predicting none. A melt compensates each charge and these cells don't, and the errors follow the defect's charge, by about 1 eV for each unit.", "definitions": "A level is the Fermi level at which two relaxed charges are equal in energy, whatever barrier lies between them. A vertical level keeps the atoms of its first charge, and has no attraction between electron and hole. Each method's edges are its own highest filled and lowest empty levels of the same cell with nothing added. They can be tail states, and they and the film's own traps can lie on the miscoordinated atoms that a fast quench leaves. U is the level at which a charge gains an electron less that at which it loses one. It is given only at sites where every carrier is on or beside the defect, so its mean needn't be the difference of the mean levels. A carrier counts as spread if under about half of it lies in a sphere of 15 atoms' volume. So small a cell can't hold a shallow, hydrogen-like state. A state with no unpaired electron is spin-restricted. Each method has its own state of each charge, which is the lowest that it found, except that one with a spread carrier has to be 0.7 eV lower to count, and one with a carrier trapped elsewhere 0.5 eV. Charges that weren't tried can be lower, as the film itself can trap further carriers. A bond is any contact within 0.45 Å of the covalent radii's sum that no third atom bridges at over 80°. Formation energies have the Fermi level at the method's own valence edge, and exchange atoms with N₂ molecules. They leave out what the glass itself gained, where undoing the defect shows a gain. An atom's spin or share is that in its Voronoi cell.", "charges_tried": ["+1", "0", "−1", "−2", "−3"], "site": "4 of 6", "place_angstrom": [5.4, 3.84, 1.04], "the_host_cells_atoms_by_number_of_bonds_in_r2scan": {"Al": {"4": 29, "5": 16, "6": 3}, "N": {"4": 16}, "O": {"2": 1, "3": 42, "4": 5}}, "structure_before_relaxing_made_from_the_r2scan_host": {"lattice_angstrom": [[10.867, 0.032, 0.323], [0.03, 10.801, -0.168], [0.323, -0.176, 10.201]], "positions_angstrom": {"Al1": [8.42, 8.91, 3.01], "Al2": [0.63, 2.0, 0.18], "Al3": [10.52, 3.15, 3.04], "Al4": [3.74, 2.81, 6.39], "Al5": [0.48, 2.15, 5.44], "Al6": [8.41, 2.18, 0.56], "Al7": [3.02, 9.29, 7.43], "Al8": [0.79, 8.42, 1.9], "Al9": [9.64, 0.37, 3.91], "Al10": [4.62, 0.62, 4.37], "Al11": [5.89, 6.24, 8.7], "Al12": [7.12, 0.66, 9.19], "Al13": [9.98, 8.2, 4.77], "Al14": [3.56, 6.54, 3.0], "Al15": [8.2, 8.59, 8.22], "Al16": [5.69, 3.24, 8.76], "Al17": [5.46, 9.63, 2.67], "Al18": [10.38, 7.27, 10.14], "Al19": [1.35, 10.23, -0.14], "Al20": [2.68, 3.59, 2.05], "Al21": [4.5, 5.79, 6.05], "Al22": [10.77, 0.24, 8.13], "Al23": [1.92, 7.55, 5.52], "Al24": [1.2, 6.35, 7.61], "Al25": [5.73, 9.75, 7.4], "Al26": [9.29, 10.25, 0.43], "Al27": [5.04, 4.09, 3.75], "Al28": [6.62, 2.37, 5.86], "Al29": [2.7, 4.02, 9.02], "Al30": [7.94, 3.29, 3.18], "Al31": [1.66, 10.26, 5.07], "Al32": [8.18, 10.51, 6.19], "Al33": [10.55, 4.17, 10.3], "Al34": [7.48, 7.21, 5.86], "Al35": [1.64, 0.78, 2.92], "Al36": [6.42, 7.04, 2.78], "Al37": [2.02, 4.36, 4.89], "Al38": [6.06, 8.9, 0.35], "Al39": [4.64, 8.32, 5.11], "Al40": [8.88, 5.59, 8.17], "Al41": [1.63, 6.01, 0.58], "Al42": [3.98, 1.18, 9.07], "Al43": [7.18, 4.75, 0.64], "Al44": [5.55, 2.03, 1.54], "Al45": [8.78, 2.62, 7.37], "Al46": [3.51, 8.38, 0.39], "Al47": [9.34, 6.14, 2.41], "Al48": [10.34, 5.14, 5.7], "N49": [0.23, 3.69, 4.44], "N50": [5.63, 1.62, 9.89], "N51": [10.05, 7.76, 2.96], "N52": [3.91, 2.9, 8.22], "N53": [7.1, 3.12, 1.54], "N54": [10.97, 0.22, 9.98], "N55": [10.61, 5.93, 0.98], "N56": [6.92, 8.76, 1.93], "N57": [2.43, 7.35, 1.59], "N58": [1.17, 5.76, 5.88], "N59": [7.54, 6.77, 7.94], "N60": [4.01, 4.24, 5.27], "N61": [8.91, 9.77, 4.66], "N62": [9.94, 2.92, 1.15], "N63": [0.44, 0.64, 4.34], "N64": [1.34, 2.36, 2.03], "O65": [7.81, 0.49, 0.48], "O66": [2.09, 2.67, 5.9], "O67": [2.11, 5.72, 8.95], "O68": [8.9, 4.61, 9.66], "O69": [4.2, 10.71, 7.72], "O70": [7.63, 6.11, 1.67], "O71": [6.78, 3.27, 7.34], "O72": [4.57, 9.62, 1.08], "O73": [3.02, 9.17, 5.45], "O74": [9.3, 10.03, 7.61], "O75": [10.4, 6.51, 8.54], "O76": [9.11, 2.01, 3.49], "O77": [2.49, 4.97, 3.18], "O78": [5.52, 0.72, 2.81], "O79": [7.65, 7.43, 4.01], "O80": [5.82, 6.76, 5.47], "O81": [5.45, 9.88, 4.54], "O82": [2.95, 9.04, 9.32], "O83": [6.18, 4.7, 9.68], "O84": [9.08, 8.48, 9.84], "O85": [1.08, 3.29, 9.18], "O86": [6.74, 9.51, 9.01], "O87": [9.31, 4.34, 6.97], "O88": [0.32, 8.61, 0.16], "O89": [7.3, 8.9, 6.58], "O90": [1.45, 10.5, 6.86], "O91": [1.86, 7.89, 7.26], "O92": [5.19, 5.62, 2.85], "O93": [9.16, 4.6, 3.26], "O94": [9.42, 10.27, 2.18], "O95": [5.35, 7.35, 9.99], "O96": [3.42, 6.83, 4.88], "O97": [2.98, 11.21, 3.88], "O98": [8.21, 1.59, 5.94], "O99": [1.47, 10.12, 1.73], "O100": [6.74, 0.4, 7.42], "O101": [2.67, 4.52, 0.56], "O102": [4.75, 7.98, 3.2], "O103": [4.67, 8.42, 7.0], "O104": [4.6, 5.6, 7.75], "O105": [4.98, 1.72, 5.66], "O106": [6.62, 3.4, 4.35], "O107": [4.33, 3.03, 2.46], "O108": [2.53, 0.9, 10.01], "O109": [0.8, 8.6, 4.63], "O110": [8.37, 2.02, 8.99], "O111": [9.38, 6.77, 5.74], "O112": [10.42, 1.8, 7.26], "N113": [5.4, 3.84, 1.04]}}, "gap_in_hse06_ev": 4.61, "gap_in_r2scan_ev": 3.72, "levels": [{"charges": "+1/0", "above_valence_edge_in_hse06_ev": 1.9, "below_conduction_edge_in_hse06_ev": 2.7, "above_valence_edge_in_r2scan_ev": 1.29}, {"charges": "0/−1", "above_valence_edge_in_hse06_ev": 2.35, "below_conduction_edge_in_hse06_ev": 2.25, "above_valence_edge_in_r2scan_ev": 1.73}, {"charges": "−1/−2", "above_valence_edge_in_hse06_ev": 3.48, "below_conduction_edge_in_hse06_ev": 1.12, "above_valence_edge_in_r2scan_ev": 2.5}, {"charges": "−2/−3", "above_valence_edge_in_hse06_ev": 2.56, "below_conduction_edge_in_hse06_ev": 2.05, "above_valence_edge_in_r2scan_ev": 2.08}, {"charges": "−1/−3", "above_valence_edge_in_hse06_ev": 3.02, "below_conduction_edge_in_hse06_ev": 1.59, "above_valence_edge_in_r2scan_ev": 2.29}], "vertical_levels": [{"from_charge": "+1", "to_charge": "0", "above_valence_edge_in_hse06_ev": 3.53, "below_conduction_edge_in_hse06_ev": 1.07}, {"from_charge": "0", "to_charge": "+1", "above_valence_edge_in_hse06_ev": 0.18, "below_conduction_edge_in_hse06_ev": 4.42}, {"from_charge": "0", "to_charge": "−1", "above_valence_edge_in_hse06_ev": 4.15, "below_conduction_edge_in_hse06_ev": 0.45}, {"from_charge": "−1", "to_charge": "0", "above_valence_edge_in_hse06_ev": 0.67, "below_conduction_edge_in_hse06_ev": 3.93}, {"from_charge": "−2", "to_charge": "−1", "above_valence_edge_in_hse06_ev": 0.45, "below_conduction_edge_in_hse06_ev": 4.15}, {"from_charge": "−2", "to_charge": "−3", "above_valence_edge_in_hse06_ev": 5.1, "below_conduction_edge_in_hse06_ev": -0.49, "notes_on_hse06": ["Here it lies within the conduction band."]}], "u_by_charge_in_hse06_ev": {"0": 0.45, "−1": 1.13, "−2": -0.93}, "states_in_hse06": [{"charge": "+1", "unpaired_electrons": 2, "carriers": "on or beside the defect", "lowest_of_the_charges_tried_at_fermi_levels": "below 1.90 eV", "formation_energy_in_hse06_ev": 2.06, "formation_energy_in_r2scan_ev": 2.54, "correction_included_in_hse06_ev": 0.3, "bonds_of_the_added_N": "N at 1.26, Al at 1.88, Al at 1.92 Å", "N_atoms_that_moved_over_1.2_angstrom_and_may_have_moved_the_defect": 1, "new_bonds_between_anions": ["N53–N113 at 1.26 Å"], "atoms_with_most_spin": [{"atom": "N53", "spin": 0.94, "from_the_added_atom_angstrom": 1.3, "bonds": "N at 1.26, Al at 1.92, Al at 2.13 Å"}, {"atom": "N113", "spin": 0.73}], "other_minima": [{"uncorrected_energy_over_this_in_hse06_ev": 0.48, "unpaired_electrons": 0}], "unpaired_electrons_tried_in_either_method": [0, 2], "starts": {"HSE06": 2, "r²SCAN": 21}, "largest_force_ev_per_angstrom": 0.009, "relaxed_positions_of_atoms_that_moved_over_0.15_angstrom": {"Al3": [10.73, 2.96, 3.02], "Al6": [8.88, 1.76, 0.41], "Al26": [9.36, 10.02, 0.47], "Al30": [8.15, 3.53, 3.59], "Al40": [8.94, 5.62, 8.01], "Al43": [7.32, 5.0, 0.52], "Al44": [5.39, 1.78, 1.54], "Al47": [9.37, 6.25, 2.51], "Al48": [10.25, 5.14, 5.44], "N53": [7.19, 2.44, 1.52], "N54": [10.86, 0.35, 10.04], "N64": [1.51, 2.29, 1.99], "O65": [7.89, 0.26, 0.35], "O70": [7.75, 6.24, 1.66], "O76": [9.18, 2.12, 3.56], "O78": [5.37, 0.63, 2.87], "O88": [0.12, 8.74, 0.17], "O93": [9.13, 4.98, 3.77], "N113": [7.35, 3.65, 1.84]}}, {"charge": "0", "unpaired_electrons": 1, "carriers": "on or beside the defect", "lowest_of_the_charges_tried_at_fermi_levels": "above 1.90 eV and below 2.35 eV", "formation_energy_in_hse06_ev": 3.96, "formation_energy_in_r2scan_ev": 3.83, "bonds_of_the_added_N": "N at 1.37, Al at 1.84, Al at 1.85 Å", "N_atoms_that_moved_over_1.2_angstrom_and_may_have_moved_the_defect": 1, "new_bonds_between_anions": ["N53–N113 at 1.37 Å"], "atoms_with_most_spin": [{"atom": "N53", "spin": 0.65, "from_the_added_atom_angstrom": 1.4, "bonds": "N at 1.37, Al at 1.85, Al at 1.90 Å"}, {"atom": "N113", "spin": 0.2}], "other_minima": [{"uncorrected_energy_over_this_in_hse06_ev": 0.14, "unpaired_electrons": 1}], "unpaired_electrons_tried_in_either_method": [1, 3], "starts": {"HSE06": 2, "r²SCAN": 20}, "largest_force_ev_per_angstrom": 0.011, "relaxed_positions_of_atoms_that_moved_over_0.15_angstrom": {"Al3": [10.69, 2.97, 3.03], "Al6": [8.62, 1.93, 0.55], "Al10": [4.57, 0.54, 4.5], "Al26": [9.37, 10.1, 0.45], "Al27": [5.25, 4.07, 3.61], "Al28": [6.62, 2.26, 6.0], "Al30": [8.1, 3.54, 3.54], "Al43": [7.27, 4.97, 0.63], "Al44": [5.38, 1.78, 1.54], "Al47": [9.36, 6.25, 2.52], "Al48": [10.24, 5.14, 5.45], "N53": [7.09, 2.49, 1.53], "N60": [4.06, 4.22, 5.13], "O65": [7.87, 0.3, 0.37], "O70": [7.74, 6.31, 1.65], "O76": [9.15, 2.13, 3.57], "O78": [5.31, 0.62, 2.88], "O88": [0.16, 8.71, 0.17], "O93": [9.13, 4.98, 3.77], "O106": [6.68, 3.37, 4.56], "N113": [7.07, 3.77, 2.01]}}, {"charge": "−1", "unpaired_electrons": 0, "carriers": "on or beside the defect", "lowest_of_the_charges_tried_at_fermi_levels": "above 2.35 eV and below 3.02 eV", "formation_energy_in_hse06_ev": 6.32, "formation_energy_in_r2scan_ev": 5.56, "correction_included_in_hse06_ev": 0.13, "bonds_of_the_added_N": "N at 1.53, Al at 1.79, Al at 1.86, Al at 2.05 Å", "N_atoms_that_moved_over_1.2_angstrom_and_may_have_moved_the_defect": 1, "new_bonds_between_anions": ["N53–N113 at 1.53 Å"], "other_minima": [{"uncorrected_energy_over_this_in_hse06_ev": 0.19, "unpaired_electrons": 0}], "unpaired_electrons_tried_in_either_method": [0, 2], "starts": {"HSE06": 3, "r²SCAN": 26}, "largest_force_ev_per_angstrom": 0.021, "relaxed_positions_of_atoms_that_moved_over_0.15_angstrom": {"Al6": [8.46, 2.01, 0.6], "Al21": [4.55, 5.73, 5.89], "Al27": [5.32, 4.08, 3.44], "Al43": [7.14, 5.0, 0.61], "Al44": [5.4, 1.84, 1.54], "N53": [7.1, 2.44, 1.76], "N60": [4.08, 4.21, 5.05], "O65": [7.87, 0.33, 0.36], "O70": [7.71, 6.35, 1.59], "O76": [9.21, 2.07, 3.6], "O78": [5.25, 0.62, 2.84], "O88": [0.19, 8.7, 0.16], "O92": [5.15, 5.77, 2.8], "O104": [4.62, 5.6, 7.59], "O106": [6.7, 3.35, 4.47], "N113": [6.73, 3.91, 1.97]}}, {"charge": "−2", "unpaired_electrons": 1, "carriers": "on or beside the defect", "formation_energy_in_hse06_ev": 9.8, "formation_energy_in_r2scan_ev": 8.06, "correction_included_in_hse06_ev": 0.66, "bonds_of_the_added_N": "Al at 1.84, Al at 1.84, Al at 1.95 Å", "atoms_with_most_spin": [{"atom": "N113", "spin": 0.78}, {"atom": "O107", "spin": 0.12, "from_the_added_atom_angstrom": 2.4, "bonds": "Al at 1.86, Al at 1.95, Al at 1.96 Å"}], "unpaired_electrons_tried_in_either_method": [1], "starts": {"HSE06": 1, "r²SCAN": 24}, "largest_force_ev_per_angstrom": 0.037, "relaxed_positions_of_atoms_that_moved_over_0.15_angstrom": {"Al3": [10.73, 3.04, 2.93], "Al4": [3.73, 2.97, 6.48], "Al7": [2.78, 9.4, 7.46], "Al9": [9.46, 0.49, 4.14], "Al10": [4.45, 1.2, 4.13], "Al11": [6.1, 6.17, 8.88], "Al12": [7.29, 0.58, 9.09], "Al16": [5.83, 3.15, 8.8], "Al17": [5.42, 9.84, 2.61], "Al20": [2.93, 3.58, 2.14], "Al21": [4.61, 6.17, 6.31], "Al22": [10.64, 0.38, 8.2], "Al25": [5.78, 9.62, 7.26], "Al27": [5.18, 4.35, 4.38], "Al28": [6.7, 2.06, 5.97], "Al30": [7.99, 3.35, 3.36], "Al33": [10.64, 4.13, 10.12], "Al39": [4.41, 8.67, 4.85], "Al40": [9.09, 5.72, 7.75], "Al42": [4.09, 1.09, 9.03], "Al43": [6.17, 4.66, 1.34], "Al44": [5.66, 2.03, 1.35], "Al45": [8.91, 3.04, 7.74], "Al47": [9.2, 6.1, 2.29], "Al48": [10.19, 5.1, 5.22], "N49": [0.39, 3.68, 4.27], "N50": [5.8, 1.47, 9.73], "N53": [7.18, 3.11, 1.71], "N55": [10.45, 5.94, 0.83], "N58": [1.01, 5.86, 5.69], "N60": [3.85, 4.6, 5.65], "N61": [9.05, 9.64, 4.72], "N64": [1.49, 2.29, 1.96], "O67": [1.97, 5.61, 8.86], "O68": [9.39, 4.37, 8.92], "O69": [4.25, 10.46, 7.73], "O70": [7.45, 6.05, 1.71], "O71": [7.01, 3.07, 7.41], "O73": [2.95, 9.34, 5.59], "O75": [10.43, 6.78, 8.37], "O76": [9.25, 2.13, 3.44], "O78": [5.4, 0.84, 2.62], "O79": [7.43, 7.6, 4.08], "O80": [6.14, 5.89, 5.47], "O81": [5.28, 10.16, 4.38], "O83": [6.36, 4.61, 9.73], "O85": [1.16, 3.13, 9.1], "O87": [9.2, 4.4, 6.53], "O90": [1.29, 10.49, 6.93], "O91": [2.02, 7.79, 7.18], "O93": [9.1, 4.83, 3.55], "O94": [9.37, 10.35, 2.31], "O95": [5.46, 7.32, 10.14], "O96": [3.45, 7.04, 4.75], "O98": [8.12, 1.15, 5.43], "O101": [2.38, 4.55, 0.63], "O103": [4.98, 8.16, 6.48], "O104": [4.67, 5.86, 8.0], "O105": [4.93, 1.81, 5.78], "O106": [6.69, 3.32, 4.56], "O107": [4.08, 2.94, 3.59], "O108": [2.59, 0.79, 9.89], "O109": [0.87, 8.62, 4.5], "O110": [8.54, 1.92, 9.07], "O112": [10.31, 1.91, 7.22], "N113": [4.59, 3.52, 1.35]}}, {"charge": "−3", "unpaired_electrons": 0, "lowest_of_the_charges_tried_at_fermi_levels": "above 3.02 eV", "formation_energy_in_hse06_ev": 12.36, "formation_energy_in_r2scan_ev": 10.13, "correction_included_in_hse06_ev": 1.44, "bonds_of_the_added_N": "Al at 1.82, Al at 1.85, Al at 1.90, Al at 1.94 Å", "N_atoms_that_moved_over_1.2_angstrom_and_may_have_moved_the_defect": 1, "other_minima": [{"uncorrected_energy_over_this_in_hse06_ev": 0.62, "unpaired_electrons": 0}], "unpaired_electrons_tried_in_either_method": [0], "starts": {"HSE06": 2, "r²SCAN": 12}, "largest_force_ev_per_angstrom": 0.019, "relaxed_positions_of_atoms_that_moved_over_0.15_angstrom": {"Al3": [10.71, 2.98, 2.95], "Al6": [8.43, 2.27, 0.69], "Al9": [9.49, 0.47, 4.14], "Al10": [4.32, 0.81, 4.3], "Al11": [6.05, 6.19, 8.78], "Al20": [2.85, 3.47, 2.16], "Al27": [4.82, 3.52, 3.93], "Al28": [6.67, 2.04, 5.99], "Al30": [7.97, 3.34, 3.36], "Al33": [10.59, 4.13, 10.13], "Al36": [6.44, 7.18, 2.73], "Al40": [9.09, 5.74, 7.72], "Al43": [6.1, 4.69, 1.4], "Al45": [8.88, 3.04, 7.74], "Al48": [10.23, 5.04, 5.24], "N49": [0.39, 3.61, 4.28], "N53": [7.2, 3.14, 1.7], "N55": [10.5, 5.91, 0.86], "N58": [1.06, 5.77, 5.74], "N60": [4.0, 4.31, 5.4], "N61": [9.04, 9.64, 4.72], "N64": [1.43, 2.22, 1.92], "O66": [2.0, 2.79, 6.18], "O67": [2.04, 5.58, 8.89], "O68": [9.36, 4.38, 8.91], "O71": [6.96, 3.12, 7.4], "O73": [2.97, 9.15, 5.6], "O75": [10.44, 6.72, 8.41], "O76": [9.22, 2.11, 3.46], "O81": [5.35, 10.03, 4.58], "O85": [1.12, 3.14, 9.11], "O87": [9.17, 4.39, 6.52], "O90": [1.29, 10.49, 6.85], "O91": [1.98, 7.75, 7.26], "O92": [5.2, 5.94, 2.42], "O93": [9.11, 4.81, 3.6], "O97": [2.87, 10.73, 3.79], "O98": [8.11, 1.16, 5.46], "O101": [2.49, 4.46, 0.62], "O102": [4.67, 8.11, 3.25], "O104": [4.78, 5.64, 7.77], "O106": [6.58, 3.21, 4.48], "O107": [3.42, 2.36, 3.81], "O110": [8.46, 1.98, 9.11], "O112": [10.26, 1.88, 7.23], "N113": [4.7, 3.51, 2.04]}}]}